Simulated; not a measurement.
{"title": "Co-reactant's ligand exchange, on hydroxylated anatase TiO₂(001), with 4.7 terminal OH per nm²: first TiCp(NMe₂)₃ binds at O–H and loses NMe₂ as HNMe₂; and in this step H₂O replaces the grafted group's NMe₂ with OH, releasing HNMe₂", "sort": "co-reactant's ligand exchange", "process": "Steps of this sort occur in a co-reactant's half-cycle of atomic layer deposition. These molecules and this surface are one of many combinations that were calculated for comparison, and need not be a working process.", "equation": "O–Ti(C₅H₅)(NMe₂)₂* + H₂O → O–Ti(C₅H₅)(NMe₂)(OH)* + HNMe₂", "notation": "A star marks what is bound to the surface. The atoms before a grafted atom count the surface's hydrogens that its ligands have taken, and it may be bonded to more. Cp is cyclopentadienyl and NMe₂ is dimethylamido.", "surface": "hydroxylated anatase TiO₂(001), with 4.7 terminal OH per nm², carrying the product of O–H* + TiCp(NMe₂)₃ → O–Ti(C₅H₅)(NMe₂)₂* + HNMe₂. Its Ti atom is bonded to one O of the face's own", "molecules": ["TiCp(NMe₂)₃, (cyclopentadienyl)tris(dimethylamido)titanium", "H₂O, water", "HNMe₂, dimethylamine"], "series": [{"series": "on several surfaces: first TiCp(NMe₂)₃ binds at X–H and loses NMe₂ as HNMe₂; and in this step H₂O replaces the grafted group's NMe₂ with OH, releasing HNMe₂", "what_changes": "the surface", "here": "hydroxylated anatase TiO₂(001), with 4.7 terminal OH per nm²"}, {"series": "on hydroxylated anatase TiO₂(001), with 4.7 terminal OH per nm²: first a precursor of Ti binds at O–H and loses NMe₂ as HNMe₂; and in this step H₂O replaces the grafted group's NMe₂ with OH, releasing HNMe₂", "what_changes": "the rest of the precursor", "here": "TiCp(NMe₂)₃"}], "method": {"slab": "The slab was cut from the bulk crystal, with 4 trilayers, of which the lowest 2 are held. Split water has opened every third row of its Ti–O–Ti bridges, at places that were sought with the learned potential PET-MAD and ranked in r²SCAN+rVV10. Its back has the same ending, which is held too. The cell has r²SCAN+rVV10's own lattice constants. The spacing of the opened rows is this cell's, and the slab leaves out the real clean face's reconstruction. One OH in six gives no hydrogen bond. For this record DFT relaxed all but the 63 held atoms of the slab's 154 (Ti₃₇C₉H₂₈N₂O₇₈), in a periodic cell of 11.33 by 11.33 Å at 90° (1.28 nm²) that is 30 Å high.", "dft": "Plane-wave PAW DFT in our DFT code, with a cutoff of 540 eV (around which the plane waves fade out), a 2×2 mesh of k-points shifted from Γ by 0.5 and 0.5 of a step, Gaussian smearing of 0.01 eV and a dipole correction. Each gas is one molecule in a box, at the same cutoff. Structures were converged on r²SCAN+rVV10's own forces, to 0.03 eV/Å unless a doubt says otherwise, by our optimiser, in which a learned potential only chooses the next point. Each energy is then a single point with a search for lower electronic states, magnetic ones included. The values in HSE06-D3(BJ), rev-vdW-DF2, RPBE and ωB97M-V are such single points on r²SCAN+rVV10's structures, and not those methods' own minima or saddles. RPBE has no dispersion term, so can put a state that dispersion binds, as it does a large adsorbed molecule, far too high.", "search": "Paths were searched with the potential PET-MAD (PET-MAD-S 1.6, learned from r²SCAN without spin), with D3(BJ) added. From 5 choices of reacting atoms it relaxed 379 poses with the bonds half made, tried to climb from 51 of them to saddles, and drove the bonds from 30 other starts, and found 65 paths, repeats included. The choices were of these sorts: at the grafted Ti, with the molecule's hydrogen going straight to the NMe₂; at the grafted Ti, with the molecule's proton passed on by an OH bonded to one Ti. A second learned potential made 156 further searches for saddles and relaxed 200 poses of the adsorbed gas. 8 of the lowest paths were then tried in DFT. A path, or another reaction altogether, may exist.", "zero_point_terms": "They are harmonic, from the vibrations of 16 atoms at and around the reacting bonds, with all the others held. Each is for r²SCAN+rVV10's own states, and needn't suit a method whose value is between others.", "warnings": "The optimiser's points go through the program's interface for dynamics, which can warn of a trajectory's energy whenever the search jumps to an unrelated structure. A real change of electronic state at a given structure shows against its single point, and is then listed as a doubt."}, "known_errors": ["This sort of step missed our check against measurements. Against 4 measured apparent activation energies, of silanes with silica's OH and of water with Al–CH₃, with zero-point terms added, r²SCAN+rVV10 was off by 0.27 eV on average (31% of their mean size), and too low in 2. On the same structures the error was 0.26 eV (30%) in HSE06-D3(BJ), 0.28 eV (33%) in rev-vdW-DF2, 0.48 eV (56%) in RPBE. Of 5 differences over 0.3 eV between those cases, r²SCAN+rVV10 had the right sign in 3, and was off by 0.45 eV (55%) on average. One reference was measured in supercritical CO₂, and one is our slope through two measured rates. No barrier of a metal precursor, or on a nitride, was checked. As a rough test of energies, one molecule's ligand exchanges in r²SCAN+rVV10 released this share of a whole cycle's measured heat, which includes the film's condensation: 72% for Al₂O₃.", "In 97 random steps of this kind, searched with one potential, a second search with twice the tries found a path more than 0.1 eV lower, or one with no barrier, in 16, where barriers averaged 0.9 eV. Three slower ones hadn't ended, and neither search can find a mechanism that wasn't among its routes.", "On our structures, mostly of non-metals, VASP's single points repeated 133 of r²SCAN+rVV10's barriers to 0.008 eV on average (1% of their mean size), and 159 reaction energies to 0.012 eV (1%). A finer k-mesh moved such values by under 0.01 eV on average (under 1%), and by 0.17 eV at most.", "Energies are electronic ones, extrapolated to no smearing, with no zero-point, thermal or entropy terms and no spin–orbit coupling. They hold for this slab and coverage, and the slab's size wasn't varied for this case."], "doubts": ["Some of these results are doubtful; see the notes after them."], "reacting_bonds": {"where_the_product's_search_began": "at the grafted Ti, with the molecule's proton passed on by an OH bonded to one Ti", "bonds_to_form": ["Ti126–O155", "H156–O115", "H123–N138"], "bonds_to_break": ["O155–H156", "O115–H123"], "bonds_free_to_break_or_stay": ["Ti126–N138"]}, "outcome": "No path for this step was found, so the barrier is unknown. One search ended thus: “The search hadn't ended after 499 DFT calculations.” The surface after the step is the product that the potential put first, relaxed by DFT. The lowest product found is another.", "values": [{"quantity": "barrier", "definition": "No path was found.", "eV": null}, {"quantity": "adsorption energy", "definition": "The energy of the adsorbed complex less that of the reactants apart. It's negative where the gas binds, before it reacts. Only places near the reacting sites were searched.", "eV": {"r²SCAN+rVV10": -0.59, "HSE06-D3(BJ)": -0.55, "rev-vdW-DF2": -0.52, "RPBE": -0.14}, "agreement": "The slab's 3 methods with dispersion agree on the sign, and span 0.07 eV, or 12% of r²SCAN+rVV10's value. RPBE, without dispersion, has the same sign as r²SCAN+rVV10.", "zero_point_term_to_add_eV": {"r²SCAN+rVV10": 0.1}}, {"quantity": "reaction energy", "definition": "The energy of the products apart less that of the reactants apart. It's negative where the step releases energy.", "eV": {"r²SCAN+rVV10": -0.24, "HSE06-D3(BJ)": -0.27, "rev-vdW-DF2": -0.25, "RPBE": -0.91}, "agreement": "The slab's 3 methods with dispersion agree on the sign, and span 0.03 eV, or 13% of r²SCAN+rVV10's value. RPBE, without dispersion, has the same sign as r²SCAN+rVV10.", "zero_point_term_to_add_eV": {"r²SCAN+rVV10": 0.07}}, {"quantity": "reaction energy to the lowest product found", "definition": "The same equation's energy, to the lowest product of a separate search over sites and conformers, which a learned potential proposed and DFT relaxed. No path to that product was calculated. This case's series take this value. Its route or site, before it relaxed: at the grafted Ti, with the molecule's proton passed on by an OH bonded to one Ti. In it O115 is bonded to H156 and Ti103; Ti126 is bonded to N147, O155, O116, C127, C131, C128, C130 and C129; O155 is bonded to H157 and Ti126; H156 is bonded to O115.", "eV": {"r²SCAN+rVV10": -0.52, "HSE06-D3(BJ)": -0.5, "rev-vdW-DF2": -0.5, "RPBE": -1.05}, "agreement": "The slab's 3 methods with dispersion agree on the sign, and span 0.02 eV, or 4% of r²SCAN+rVV10's value. RPBE, without dispersion, has the same sign as r²SCAN+rVV10."}], "states": {"about": "All of these are r²SCAN+rVV10's, unless a key names another method. An atom's number is its place in the cell, and a bonded neighbour is any atom within about 1.3 times the sum of the covalent radii, which at a saddle can be a mere contact. Energies count from the surface before the step, with any arriving gas far away. Stiff vibrations are the harmonic ones above 1300 cm⁻¹, of the atoms around the reacting bonds alone. A slab's gap and edges are those of the whole thin slab at its k-points, surface states and underside included, so they aren't the material's own. Those points omit Γ, so they can overstate even the slab's gap, and serve only to compare states. Where a molecule has no bound empty level, its LUMO is a state of its box. The dipole is the whole cell's, and is positive where its positive end is on top.", "in_order": [{"state": "the surface before the step", "is": "a minimum", "lengths_Å": {"H123–N138": 3.67, "O115–H123": 1.03, "Ti126–N138": 1.9}, "bonded_neighbours_Å": {"O115": "H123 1.03, Ti103 1.81", "H123": "O115 1.03", "Ti126": "N138 1.90, N147 1.99, O116 1.91, C130 2.37, C127 2.37, C131 2.37, C129 2.38, C128 2.38", "N138": "C139 1.44, C137 1.45, Ti126 1.90"}, "bader_charges_e": {"O115": -1.19, "H123": 0.61, "Ti126": 2.04, "N138": -1.17}, "gap_eV": {"r²SCAN+rVV10": 1.62, "HSE06-D3(BJ)": 2.52}, "band_edges_from_the_vacuum_eV": {"r²SCAN+rVV10": {"highest_filled": -5.46, "lowest_empty": -3.84}, "HSE06-D3(BJ)": {"highest_filled": -6.02, "lowest_empty": -3.49}}, "dipole_e_Å": 0.76}, {"state": "the arriving gas", "is": "a molecule of H₂O", "lengths_Å": {"O155–H156": 0.96}, "stiff_vibrations_per_cm": [1642, 3811, 3913], "bonded_neighbours_Å": {"O155": "H156 0.96, H157 0.96", "H156": "O155 0.96"}, "bader_charges_e": {"O155": -1.13, "H156": 0.57}, "homo_lumo_gap_eV": {"r²SCAN+rVV10": 7.22, "HSE06-D3(BJ)": 7.97}}, {"state": "the adsorbed complex", "is": "a minimum off the path, the lowest that was found with the gas whole, which may lie at another site", "energy_eV": -0.59, "lengths_Å": {"O155–H156": 0.98, "O155–H121": 1.68, "H156–O115": 1.84}, "bonded_neighbours_Å": {"O115": "H123 1.04, Ti103 1.84", "H121": "O119 1.00", "O155": "H157 0.97, H156 0.98", "H156": "O155 0.98"}, "bader_charges_e": {"O115": -1.22, "H121": 0.64, "O155": -1.19, "H156": 0.61, "sum over the atoms from the gas": 0.01}, "gap_eV": {"r²SCAN+rVV10": 1.64, "HSE06-D3(BJ)": 2.54}, "dipole_e_Å": 0.71}, {"state": "the surface after the step", "is": "a minimum", "lengths_Å": {"Ti126–O155": 1.79, "H156–O115": 1.0, "O155–H156": 3.17}, "stiff_vibrations_per_cm": [3071, 3423], "bonded_neighbours_Å": {"O115": "H156 1.00, Ti103 1.79", "Ti126": "O155 1.79, O116 1.94, N147 1.90, C129 2.36, C130 2.39, C128 2.40, C127 2.43, C131 2.44", "O155": "H157 0.98, Ti126 1.79", "H156": "O115 1.00"}, "bader_charges_e": {"O115": -1.17, "Ti126": 2.1, "O155": -1.18, "H156": 0.65}, "gap_eV": {"r²SCAN+rVV10": 0.9, "HSE06-D3(BJ)": 1.77}, "band_edges_from_the_vacuum_eV": {"r²SCAN+rVV10": {"highest_filled": -5.35, "lowest_empty": -4.45}, "HSE06-D3(BJ)": {"highest_filled": -5.87, "lowest_empty": -4.1}}, "dipole_e_Å": 0.32}, {"state": "the leaving gas", "is": "a molecule of C₂H₇N", "lengths_Å": {"H123–N138": 1.01}, "bonded_neighbours_Å": {"H123": "N138 1.01", "N138": "H123 1.01, C137 1.45, C139 1.45"}, "bader_charges_e": {"H123": 0.34, "N138": -1.03}, "homo_lumo_gap_eV": {"r²SCAN+rVV10": 5.15, "HSE06-D3(BJ)": 5.61}}]}, "structures": {"about": "Positions in Å of the reacting groups and the atoms that hold them, with the vacuum along +z. The slab is periodic in its plane, so two bonded atoms may be printed a cell apart. The minima and saddles are r²SCAN+rVV10's.", "the surface before the step": "Ti103 3.77 6.08 15.54; O115 3.64 5.03 17.01; H123 3.02 5.08 17.83; Ti126 0.39 5.52 18.95; C137 1.71 7.91 18.53; N138 0.52 7.39 19.19; C139 -0.25 8.48 19.75; H140 1.45 8.67 17.78; H141 2.26 7.13 18.00; H142 2.40 8.37 19.25; H143 0.33 9.03 20.50; H144 -1.17 8.13 20.21; H145 -0.52 9.20 18.96", "the surface after the step": "Ti103 3.78 6.10 15.53; O115 3.79 5.11 17.02; Ti126 0.23 5.49 18.93; O155 1.98 5.86 18.97; H156 3.77 4.12 17.02; H157 2.68 5.67 18.31"}, "notes_on_the_results": {"doubts": ["One of the potential's lowest adsorbed complexes reacted as DFT relaxed it, by this step or another, so there may be a way with no barrier, or a deeper well before the saddle."]}, "run_times": ["search for the lowest product with the learned potential PET-MAD and D3(BJ), 2 runs (157 to 164 atoms): 923 to 1,179 s each on 16 vCPUs (AMD EPYC).", "first guesses at the step's saddles with the learned potential PET-MAD and D3(BJ), 3 runs (157 to 164 atoms): 615 to 837 s each on 16 vCPUs (AMD EPYC, Intel Xeon).", "relaxations with a learned potential, and not DFT, 4 runs (147 to 157 atoms): 27 to 53 s each on one shared H100.", "checks of the proposed structures with the learned potential PET-MAD and D3(BJ), 4 runs (157 to 164 atoms): 111 to 605 s each on 8 vCPUs (AMD EPYC, Intel Xeon).", "r²SCAN+rVV10 relaxation in our DFT code, with the learned potential PET-MAD choosing the steps, 20 runs (126 to 157 atoms): 74 to 1,188 s each on 16 vCPUs (AMD EPYC, Intel Xeon).", "r²SCAN+rVV10 single point in our DFT code, with a search for lower electronic states, 20 runs (126 to 157 atoms): 214 to 1,807 s each on 16 vCPUs (AMD EPYC, AMD EPYC 9755, Intel Xeon, Intel Xeon 6975P-C, Intel Xeon Platinum 8488C).", "r²SCAN+rVV10 relaxation of a molecule in our DFT code, with the learned potential PET-MAD choosing the steps (38 atoms): 143 s on 16 vCPUs (Intel Xeon).", "r²SCAN+rVV10 single point of a molecule in our DFT code, with a search for lower electronic states (38 atoms): 115 s on 16 vCPUs (Intel Xeon).", "search for the step's paths with the learned potential PET-MAD and D3(BJ), 2 runs (157 atoms): 16,567 to 18,155 s each on 16 vCPUs (AMD EPYC, Intel Xeon).", "searches for saddles and their ends with a learned potential, and not DFT, 6 runs (157 atoms): 27 to 473 s each on one shared H100.", "turning groups about their bonds, with no energies, 2 runs: 2 to 4 s each on 4 vCPUs (AMD EPYC).", "r²SCAN+rVV10 relaxation of a molecule in our DFT code, with the learned potential PET-MAD choosing the steps, 3 runs (3 to 10 atoms): 12 to 95 s each on 8 vCPUs (AMD EPYC, Intel Xeon).", "r²SCAN+rVV10 single point of a molecule in our DFT code, with a search for lower electronic states, 3 runs (3 to 10 atoms): 15 to 76 s each on 8 vCPUs (AMD EPYC, Intel Xeon).", "r²SCAN+rVV10 search for saddles and their ends in our DFT code, with the learned potential PET-MAD choosing the steps, 2 runs (157 atoms): 26,360 to 54,047 s each on 16 vCPUs (AMD EPYC, Intel Xeon).", "rev-vdW-DF2 single point in our DFT code, with a search for lower electronic states, 5 runs (147 to 157 atoms): 211 to 425 s each on 16 vCPUs (Intel Xeon, Intel Xeon 6975P-C).", "RPBE single point in our DFT code, with a search for lower electronic states, 5 runs (147 to 157 atoms): 146 to 580 s each on 16 vCPUs (AMD EPYC, Intel Xeon, Intel Xeon 6975P-C).", "HSE06-D3(BJ) single point in our DFT code, with a search for lower electronic states, 5 runs (147 to 157 atoms): 41 to 50 s each on one H100.", "ωB97M-V single point in our DFT code, with a search for lower electronic states, 3 runs (147 to 157 atoms): 128 to 144 s each on one H100.", "rev-vdW-DF2 single point of a molecule in our DFT code, with a search for lower electronic states, 2 runs (3 to 10 atoms): 11 to 16 s each on 8 vCPUs (AMD EPYC).", "RPBE single point of a molecule in our DFT code, with a search for lower electronic states, 2 runs (3 to 10 atoms): 6 to 7 s each on 8 vCPUs (AMD EPYC).", "HSE06-D3(BJ) single point of a molecule in our DFT code, with a search for lower electronic states, 2 runs (3 to 10 atoms): 12 to 19 s each on 8 vCPUs (AMD EPYC).", "r²SCAN+rVV10 force constants by finite differences in our DFT code, 4 runs (147 to 157 atoms): 1,387 to 3,559 s each on 16 vCPUs (AMD EPYC, AMD EPYC 9755, Intel Xeon).", "r²SCAN+rVV10 force constants by finite differences in our DFT code, 2 runs (3 to 10 atoms): 35 to 170 s each on 8 vCPUs (AMD EPYC)."]}